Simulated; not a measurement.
{"formula": "NaCaHCl2", "space_group": "P4/nmm", "property": "band gap", "method": {"name": "HSE06, without phonons or spin–orbit coupling, but for the values that name the coupling", "program": "dft"}, "structure": {"origin_choice": 2, "cell": {"a": 3.835, "c": 12.981}, "sites": [["Na", "2c", 0.25, 0.25, 0.398], ["Ca", "2c", 0.25, 0.25, 0.8989], ["H", "2a", 0.75, 0.25, 0], ["Cl", "2c", 0.25, 0.25, 0.1832], ["Cl", "2c", 0.25, 0.25, 0.6145]], "relaxed_in": "r²SCAN", "starting_structure": "a calculated one from the Alexandria database"}, "values": {"band_gap_eV": 5.28, "gap_type": "direct", "valence_top_at": "Z", "conduction_bottom_at": "Z", "least_direct_gap_eV": 5.28, "band_gap_with_spin_orbit_eV": 5.28}, "ground_state": {"method": "r²SCAN", "program": "dft", "energy_above_hull_meV_per_atom": 20, "band_gap_eV": 4.53, "magnetic_order": "none"}, "notes_on_the_results": {"notes": ["The valence bands are as high at Γ, to within 0.01 eV.", "Spin–orbit coupling doesn't change the gap in r²SCAN on this structure, and so is taken not to change HSE06's."], "on_the_method": {"known_error": "In our tests on ten ionic halides to which it gave 4 to 6 eV, HSE06 was 1.1 to 2.6 eV narrower than the measured band gap."}}, "run_times": {"this_property": ["HSE06 single point with band energies (10 atoms, 36 k-points, bands at 1 k-point): 8 s on 16 vCPUs (Intel Xeon).", "r²SCAN+SOC single point with band energies (10 atoms, 50 k-points, with a search for the band edges over many further k-points): 10 s on 16 vCPUs (Intel Xeon).", "Together these used 4.8 vCPU-minutes.", "Of these, the runs added for a study of the band edges with spin–orbit coupling (methods run: r²SCAN+SOC) used 2.7 vCPU-minutes.", "A calculation may also rest on runs that weren't added for it."]}}